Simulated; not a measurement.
{"title": "CF₄ breaking its C–F bond, on bare Mo(110)", "sort": "an etchant's dissociation", "process": "chemical etching, by neutral molecules or atoms in a vacuum, with no ions, light or solvent", "equation": "the surface + CF₄(g) → CF₃ (on 3 Mo) + F (on 3 Mo)", "notation": "A star marks an atom that is bound to the rest of the solid, a dot a dangling bond, and (g) one molecule or atom in the gas.", "surface": "bare Mo(110).", "molecules": ["CF₄, carbon tetrafluoride"], "series": [{"series": "A molecule breaks one of its bonds on a bare surface (the surface: bare Mo(110))", "what_changes": "the etchant", "here": "CF₄"}, {"series": "A molecule breaks one of its bonds on a bare surface (the etchant: CF₄)", "what_changes": "the surface and its site", "here": "bare Mo(110)"}], "method": {"slab": "The slab was cut from the bulk crystal, with 4 atomic layers. The lowest 2 are held at the bulk's places. For this record DFT relaxed all but the 32 held atoms of the slab's 64 (Mo₆₄), in a periodic cell of 10.89 by 10.89 Å at 109° (1.12 nm²) that is 25 Å high.", "dft": "Plane-wave PAW DFT, with a cutoff of 570 eV (around which the plane waves fade out), a 3×3 mesh of k-points centred on Γ, Gaussian smearing of 0.2 eV and a dipole correction. Each gas is one molecule in a box, at the same cutoff. Structures were converged on r²SCAN+rVV10's own forces, to 0.03 eV/Å unless a doubt says otherwise, by our optimiser, in which a learned potential only chooses the next point. Each energy is then a single point with a search for lower electronic states, magnetic ones included. The values in rev-vdW-DF2 and RPBE are such single points on r²SCAN+rVV10's structures, and not those methods' own minima or saddles. RPBE has no dispersion term, so can put a state that dispersion binds, as it does a large adsorbed molecule, far too high.", "search": "Paths were searched with the potential PET-MAD (PET-MAD-S 1.6, learned from r²SCAN without spin), with D3(BJ) added. From 3 choices of reacting atoms it relaxed 107 poses with the bonds half made, tried to climb from 21 of them to saddles, and drove the bonds from 10 other starts, and found 9 paths, repeats included. The choices were of these sorts: with only F drawn to Mo; with F drawn to Mo and C to Mo. One of the lowest paths was then tried in DFT. Each saddle has a negative curvature in DFT, and was followed down on both sides. A lower path, or another reaction altogether, may exist. Any barrier between the gas and the path's start wasn't searched for in DFT. Beside those counts, a second search from 38 new starts, with another learned potential, offered DFT no further path. The lowest product was sought from poses of the whole gas, and then by 401 relaxations in another learned potential, with the fragments set down at random sites or as in like cases' products. DFT relaxed 4 of the forms that those searches gave. The times that are listed leave out those searches' runs on the potentials.", "zero_point_terms": "They are harmonic, from the vibrations of 7 atoms at and around the reacting bonds, with all the others held.", "warnings": "The optimiser's points go through the program's interface for dynamics, which can warn of a trajectory's energy whenever the search jumps to an unrelated structure. A real change of electronic state at a given structure shows against its single point, and is then listed as a doubt."}, "known_errors": ["This sort of step hasn't been checked against measurements. Where 17 saddles from the same search were set against experiments, mostly for small molecules on silicon and metals, r²SCAN+rVV10's energy from the gas was off by 0.38 eV on average (70% of their mean size), and too low in 16. In a related check of 14 measured bonds of H, O, Cl and I atoms to metals, r²SCAN+rVV10 overbound by a mean 12% (28% in the four with a halogen), where RPBE erred by 5%.", "In a random 44 steps with a whole barrier, a harder search from another seed moved that by a mean 0.04 eV (3%), and lowered no highest saddle by over 0.05 eV, but in two it found only a barrier 0.3 or 0.5 eV (5 or 48%) higher. Of eight with a partial or stray path, it lowered one by 1.05 eV (75% of those barriers' mean). Of 11 with no barrier, it gave a saddle in one. ", "Energies are electronic ones, extrapolated to no smearing, with no zero-point, thermal or entropy terms and no spin–orbit coupling. They hold for this slab and coverage, and the slab's size wasn't varied for this case."], "reacting_bonds": {"mechanism_searched": "One C–F bond parts. The halves were drawn towards open atoms of the surface, but are free to end anywhere, or to part further.", "site_and_mechanism": "with F drawn to Mo and C to Mo", "bonds_to_break": ["F66–C65"], "pairs_that_the_search_drew_together": ["Mo49–F66", "Mo54–C65"]}, "outcome": "One saddle was found on the path.", "values": [{"quantity": "barrier", "definition": "The energy of the saddle less that of the path's start.", "eV": {"r²SCAN+rVV10": 1.17, "rev-vdW-DF2": 1.04, "RPBE": 1.27}, "agreement": "The slab's 2 methods with dispersion span 0.13 eV, or 11% of r²SCAN+rVV10's value.", "zero_point_term_to_add_eV": {"r²SCAN+rVV10": -0.08}}, {"quantity": "saddle's energy from the gas", "definition": "The energy of the saddle less that of the reactants apart. It's negative where the saddle lies below the gas's level.", "eV": {"r²SCAN+rVV10": 0.96, "rev-vdW-DF2": 0.91, "RPBE": 1.43}, "agreement": "The slab's 2 methods with dispersion agree on the sign, and span 0.05 eV, or 5% of r²SCAN+rVV10's value. RPBE, without dispersion, has the same sign as r²SCAN+rVV10.", "zero_point_term_to_add_eV": {"r²SCAN+rVV10": -0.07}}, {"quantity": "reverse barrier", "definition": "The energy of the saddle less that of the path's end.", "eV": {"r²SCAN+rVV10": 3.14, "rev-vdW-DF2": 2.85, "RPBE": 2.44}, "agreement": "The slab's 2 methods with dispersion span 0.29 eV, or 9% of r²SCAN+rVV10's value.", "zero_point_term_to_add_eV": {"r²SCAN+rVV10": 0.02}}, {"quantity": "largest rise", "definition": "Each method's own largest rise from one state to a later one, between the reactants and the products, among the states that it calculated. In r²SCAN+rVV10 it's from the path's start to the saddle.", "eV": {"r²SCAN+rVV10": 1.17, "rev-vdW-DF2": 1.04, "RPBE": 1.43}, "agreement": "The slab's 2 methods with dispersion span 0.13 eV, or 11% of r²SCAN+rVV10's value.", "zero_point_term_to_add_eV": {"r²SCAN+rVV10": -0.08}}, {"quantity": "adsorption energy", "definition": "The energy of the path's start less that of the reactants apart. It's negative where the gas binds, before it reacts. Only places near the reacting sites were searched.", "eV": {"r²SCAN+rVV10": -0.21, "rev-vdW-DF2": -0.12, "RPBE": 0.16}, "agreement": "The slab's 2 methods with dispersion agree on the sign, and span 0.09 eV, or 43% of r²SCAN+rVV10's value. RPBE, without dispersion, has the opposite sign to r²SCAN+rVV10.", "zero_point_term_to_add_eV": {"r²SCAN+rVV10": 0.01}}, {"quantity": "reaction energy", "definition": "The energy of the path's end less that of the reactants apart. It's negative where the step releases energy. The product is the minimum in which this path ends, and may not be the lowest.", "eV": {"r²SCAN+rVV10": -2.18, "rev-vdW-DF2": -1.94, "RPBE": -1.01}, "agreement": "The slab's 2 methods with dispersion agree on the sign, and span 0.24 eV, or 11% of r²SCAN+rVV10's value. RPBE, without dispersion, has the same sign as r²SCAN+rVV10.", "zero_point_term_to_add_eV": {"r²SCAN+rVV10": -0.09}}], "rate_constants": {"about": "log₁₀ of rates in s⁻¹ over one saddle at one site, by harmonic transition-state theory. Each takes its method's energies, and r²SCAN+rVV10's quantum vibrations of the atoms that the zero-point terms cover, with those under 50 cm⁻¹ raised to that. The spread is that of the methods with dispersion. It isn't the whole error, since tunnelling, other paths, anharmonic motion and the other atoms' entropy are left out. None is given where a barrier is too low for the theory, or from a molecule that the method binds by under 3kT. They haven't been checked against measurements, and aren't rates of growth or etching.", "tables": [{"of": "From the gas over the saddle. It's for a free site and an ideal gas at 1 Torr, and holds while adsorbed molecules mostly desorb again. None is given where they would mostly fill the site.", "rates": [{"celsius": 25, "log10_per_second": {"r²SCAN+rVV10": -13.0, "rev-vdW-DF2": -12.2, "RPBE": -20.9}, "spread_in_decades": 0.8}, {"celsius": 250, "log10_per_second": {"r²SCAN+rVV10": -5.8, "rev-vdW-DF2": -5.4, "RPBE": -10.4}, "spread_in_decades": 0.4}, {"celsius": 600, "log10_per_second": {"r²SCAN+rVV10": -1.8, "rev-vdW-DF2": -1.5, "RPBE": -4.5}, "spread_in_decades": 0.3}]}, {"of": "From the path's start over the saddle. The molecule can desorb instead, so this doesn't rank gases by how readily they react.", "rates": [{"celsius": 25, "log10_per_second": {"r²SCAN+rVV10": -6.1, "rev-vdW-DF2": -3.9, "RPBE": null}, "spread_in_decades": 2.2}, {"celsius": 250, "log10_per_second": {"r²SCAN+rVV10": 2.1, "rev-vdW-DF2": null, "RPBE": null}}]}, {"of": "Backwards from the path's end over the saddle.", "rates": [{"celsius": 25, "log10_per_second": {"r²SCAN+rVV10": -39.7, "rev-vdW-DF2": -35.0, "RPBE": -28.0}, "spread_in_decades": 4.7}, {"celsius": 250, "log10_per_second": {"r²SCAN+rVV10": -16.6, "rev-vdW-DF2": -13.9, "RPBE": -9.9}, "spread_in_decades": 2.7}, {"celsius": 600, "log10_per_second": {"r²SCAN+rVV10": -4.3, "rev-vdW-DF2": -2.7, "RPBE": -0.3}, "spread_in_decades": 1.6}]}]}, "notes": ["A separate search over sites and conformers found no product of this equation alone that lies more than 0.05 eV below this path's."], "states": {"about": "All of these are r²SCAN+rVV10's, unless a key names another method. An atom's number is its place in the cell, and a bonded neighbour is any atom within about 1.3 times the sum of the covalent radii, which at a saddle can be a mere contact. Energies count from the surface before the step, with any arriving gas far away. An imaginary wavenumber is from DFT's curvature along a direction that the optimiser's model gave, so its size is a lower limit. Stiff vibrations are the harmonic ones above 1300 cm⁻¹, of the atoms around the reacting bonds alone. Atoms' moments are Hirshfeld's. Where a molecule has no bound empty level, its LUMO is a state of its box. A d band's centre is taken from 10 eV below the Fermi level to 5 eV above. The dipole is the whole cell's, and is positive where its positive end is on top.", "in_order": [{"state": "the surface before the step", "is": "a minimum", "bonded_neighbours_Å": {"Mo49": "10 Mo at 2.65 to 3.15", "Mo54": "10 Mo at 2.65 to 3.14"}, "bader_charges_e": {"Mo49": -0.07, "Mo54": -0.07}, "work_function_eV": 4.74, "d_band_centres_from_the_fermi_level_eV": {"Mo49": -0.34, "Mo54": -0.34}, "dipole_e_Å": 0.08}, {"state": "the arriving gas", "is": "a molecule of CF₄", "lengths_Å": {"F66–C65": 1.32}, "bonded_neighbours_Å": {"C65": "F67 1.32, F66 1.32, F69 1.32, F68 1.32", "F66": "C65 1.32"}, "bader_charges_e": {"C65": 2.66, "F66": -0.66}, "homo_lumo_gap_eV": {"r²SCAN+rVV10": 10.81}}, {"state": "the path's start", "is": "a minimum", "energy_eV": -0.21, "lengths_Å": {"F66–C65": 1.33, "Mo49–F66": 4.26, "Mo54–C65": 4.62}, "bonded_neighbours_Å": {"Mo49": "10 Mo at 2.65 to 3.15", "Mo54": "10 Mo at 2.64 to 3.15", "C65": "F69 1.32, F68 1.32, F67 1.33, F66 1.33", "F66": "C65 1.33"}, "bader_charges_e": {"Mo49": -0.07, "Mo54": -0.06, "C65": 2.65, "F66": -0.69, "sum over the atoms from the gas": -0.06}, "work_function_eV": 4.57, "dipole_e_Å": 0.18}, {"state": "the saddle", "is": "a saddle", "energy_eV": 0.96, "lengths_Å": {"F66–C65": 1.85, "Mo49–F66": 3.06, "Mo54–C65": 3.83}, "imaginary_wavenumber_per_cm": 508, "stiff_vibrations_per_cm": [1318, 1328], "bonded_neighbours_Å": {"Mo49": "10 Mo at 2.60 to 3.16", "Mo54": "F66 2.32, 10 Mo at 2.66 to 3.17", "C65": "F68 1.30, F69 1.30, F67 1.30", "F66": "Mo50 2.28, Mo54 2.32"}, "bader_charges_e": {"Mo49": -0.03, "Mo54": 0.11, "C65": 2.29, "F66": -0.67, "sum over the atoms from the gas": -0.38}, "moments_muB": {"cell": 0.35, "Mo49": -0.02, "Mo54": -0.02, "C65": 0.24, "F66": 0.02}, "work_function_eV": 4.24, "dipole_e_Å": 0.38, "other_bonds_since_the_reactants": "Mo50–F66 formed"}, {"state": "the path's end", "is": "a minimum", "energy_eV": -2.18, "lengths_Å": {"F66–C65": 4.0, "Mo49–F66": 2.28, "Mo54–C65": 4.08}, "bonded_neighbours_Å": {"Mo49": "F66 2.28, 10 Mo at 2.63 to 3.16", "Mo54": "F66 2.28, 10 Mo at 2.65 to 3.16", "C65": "F69 1.33, F67 1.43, F68 1.44, Mo55 2.22", "F66": "Mo50 2.14, Mo49 2.28, Mo54 2.28"}, "bader_charges_e": {"Mo49": 0.13, "Mo54": 0.13, "C65": 1.3, "F66": -0.75, "sum over the atoms from the gas": -1.47}, "work_function_eV": 4.84, "dipole_e_Å": 0.0, "other_bonds_since_the_reactants": "Mo50–F66, Mo51–F68, Mo54–F66, Mo55–C65 and Mo56–F67 formed"}]}, "structures": {"about": "Positions in Å of the reacting groups and the atoms that hold them, with the vacuum along +z. The minima and saddles are r²SCAN+rVV10's. The slab is periodic in its plane, so two bonded atoms may be printed a cell apart.", "the path's start": "Mo49 3.63 5.13 12.59; Mo50 2.72 7.70 12.59; Mo51 1.81 10.27 12.58; Mo54 5.45 7.70 12.58; Mo55 4.54 10.27 12.58; Mo56 3.63 12.84 12.58; C65 3.20 8.90 16.43; F66 2.84 7.78 15.82; F67 4.41 9.25 16.04; F68 2.34 9.86 16.12; F69 3.19 8.71 17.74", "the saddle": "Mo49 3.63 5.09 12.56; Mo50 2.70 7.74 12.63; Mo51 1.82 10.27 12.58; Mo54 5.46 7.67 12.63; Mo55 4.55 10.30 12.55; Mo56 3.62 12.85 12.59; C65 3.93 8.34 16.07; F66 4.03 7.46 14.45; F67 4.70 9.38 15.97; F68 2.67 8.64 16.21; F69 4.35 7.47 16.94", "the path's end": "Mo49 3.66 5.10 12.62; Mo50 2.65 7.72 12.58; Mo51 1.81 10.26 12.62; Mo54 5.48 7.69 12.63; Mo55 4.57 10.27 12.64; Mo56 3.62 12.85 12.63; C65 3.78 10.80 14.65; F66 3.92 6.85 14.07; F67 3.71 12.21 14.92; F68 2.41 10.43 14.89; F69 4.42 10.31 15.71"}, "run_times": ["search for the step's paths with the learned potential PET-MAD and D3(BJ) (69 atoms): 1,453 s on 16 vCPUs (Intel Xeon).", "starts for a second search with the learned potential PET-MAD and D3(BJ) (69 atoms): 256 s on 8 vCPUs (AMD EPYC).", "searches for saddles and their ends with a learned potential, and not DFT (69 atoms): 85 s on one shared H100.", "r²SCAN+rVV10 relaxation, with the learned potential PET-MAD choosing the steps, 7 runs (64 to 69 atoms): 146 to 942 s each on 16 vCPUs (AMD EPYC, AMD EPYC 9755, Intel Xeon, Intel Xeon 6975P-C).", "r²SCAN+rVV10 single point, with a search for lower electronic states, 10 runs (64 to 69 atoms): 645 to 1,456 s each on 16 vCPUs (AMD EPYC, AMD EPYC 9755, Intel Xeon, Intel Xeon 6975P-C).", "r²SCAN+rVV10 relaxation of a molecule in the DFT code, with the learned potential PET-MAD choosing the steps (5 atoms): 15 s on 8 vCPUs (AMD EPYC).", "r²SCAN+rVV10 single point of a molecule in the DFT code, with a search for lower electronic states (5 atoms): 16 s on 8 vCPUs (AMD EPYC).", "r²SCAN+rVV10 search for saddles and their ends in the DFT code, with the learned potential PET-MAD choosing the steps (69 atoms): 4,306 s on 16 vCPUs (AMD EPYC).", "r²SCAN+rVV10 search for saddles and their ends in the DFT code, with the learned potential PET-MAD choosing the steps (69 atoms): 6,766 s on 32 vCPUs (AMD EPYC).", "r²SCAN+rVV10 single point, with a search for lower electronic states, 3 runs (69 atoms): 302 to 1,047 s each on 32 vCPUs (AMD EPYC, Intel Xeon).", "rev-vdW-DF2 single point of a molecule in the DFT code, with a search for lower electronic states (5 atoms): 10 s on 8 vCPUs (AMD EPYC).", "RPBE single point of a molecule in the DFT code, with a search for lower electronic states (5 atoms): 5 s on 8 vCPUs (AMD EPYC).", "rev-vdW-DF2 single point, with a search for lower electronic states (64 atoms): 406 s on 16 vCPUs (AMD EPYC).", "RPBE single point, with a search for lower electronic states (64 atoms): 626 s on 16 vCPUs (Intel Xeon).", "rev-vdW-DF2 single points on 3 structures in the DFT code, with a search for lower electronic states (69 atoms): 543 s on 32 vCPUs (AMD EPYC).", "RPBE single points on 3 structures in the DFT code, with a search for lower electronic states (69 atoms): 751 s on 32 vCPUs (Intel Xeon).", "r²SCAN+rVV10 force constants by finite differences in the DFT code, 3 runs (64 to 69 atoms): 347 to 2,326 s each on 16 vCPUs (AMD EPYC, Intel Xeon).", "r²SCAN+rVV10 force constants by finite differences in the DFT code (5 atoms): 65 s on 8 vCPUs (AMD EPYC).", "r²SCAN+rVV10 force constants by finite differences in the DFT code (69 atoms): 5,815 s on 32 vCPUs (Intel Xeon)."]}